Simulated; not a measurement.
{"formula": "Ca5Al5Sn", "space_group": "P-6m2", "property": "electric field gradients and quadrupole couplings", "method": {"name": "r²SCAN", "program": "dft", "known_error": "In our tests on 74 crystals, 83 quadrupole couplings of various elements lay typically 10% from the measured ones, and within 25% four times in five, though small ones can be far off."}, "notes": ["The gradients are for atoms at rest. Vzz is the tensor's principal value of largest size. A coupling is the size of eQVzz/h, for the isotope's tabulated quadrupole moment Q (Stone, IAEA, INDC(NDS)-0833, 2021). A site's number counts its element's sites in the structure's order.", "Spin–orbit coupling is left out, which can move the gradients at and beside Sn. In our tests it moved some heavy elements' by next to nothing, and Bi's in Bi₂Se₃ by over half."], "caution": "Some of these results are doubtful; see the notes after them.", "values": {"sites": {"Ca1": {"Vzz_1e21_V_per_m2": -1.61, "asymmetry": 0.0, "isotope": "43Ca", "quadrupole_coupling_size_MHz": 1.59, "highest_NQR_line_MHz": 0.341}, "Ca2": {"Vzz_1e21_V_per_m2": 0.14, "asymmetry": 0.0, "isotope": "43Ca", "quadrupole_coupling_size_MHz": 0.142, "highest_NQR_line_MHz": 0.03}, "Ca3": {"Vzz_1e21_V_per_m2": 0.21, "asymmetry": 0.0, "isotope": "43Ca", "quadrupole_coupling_size_MHz": 0.204, "highest_NQR_line_MHz": 0.044}, "Al1": {"Vzz_1e21_V_per_m2": -1.08, "asymmetry": 0.0, "Vzz_axis": "along c", "isotope": "27Al", "quadrupole_coupling_size_MHz": 3.82, "highest_NQR_line_MHz": 1.15}, "Al2": {"Vzz_1e21_V_per_m2": 0.37, "asymmetry": 0.72, "Vzz_axis": "at right angles to c", "isotope": "27Al", "quadrupole_coupling_size_MHz": 1.33, "highest_NQR_line_MHz": 0.368}, "Sn": {"Vzz_1e21_V_per_m2": 5.26, "asymmetry": 0.0}}}, "structure": {"cell": {"a": 5.563, "c": 10.367}, "sites": [["Ca", "1a", 0, 0, 0], ["Ca", "2h", "1/3", "2/3", 0.3266], ["Ca", "2i", "2/3", "1/3", 0.1905], ["Al", "2g", 0, 0, 0.296], ["Al", "3k", 0.8292, 0.1708, 0.5], ["Sn", "1c", "1/3", "2/3", 0]], "relaxed_in": "r²SCAN", "starting_structure": "a calculated one, made by putting other elements into a structure from the Materials Project or the Crystallography Open Database and relaxing it with the learned potential PET-OMat"}, "ground_state": {"method": "r²SCAN", "program": "dft", "energy_above_hull_meV_per_atom": 26, "magnetic_order": "none"}, "notes_on_the_results": {"notes": ["At Al2, a coarser mesh of k-points changes the gradient by 6%.", "By Löwdin's projections, Al1's p orbital along the axis of Vzz holds 0.87 electrons, and the two across it 0.84 each on average; Al2's p orbital along the axis of Vzz holds 0.69 electrons, and the two across it 0.83 each on average. These counts move charge from anions to cations, so they compare only between sites with like neighbours, and to about 0.03 electron. In our tests an imbalance of under 0.2 electron followed the gradient poorly.", "At Ca1, Ca2, Ca3 and Sn, a coarser mesh of k-points may change the gradient by up to a quarter, or by 0.04 × 10²¹ V/m² where it is small."]}, "run_times": {"this_property": ["r²SCAN single point with electric field gradients (11 atoms, 864 k-points): 10 s on 16 vCPUs (AMD EPYC).", "r²SCAN single point with electric field gradients (11 atoms, 405 k-points): 15 s on 4 vCPUs (AMD EPYC).", "r²SCAN single point (11 atoms, 405 k-points): 23 s on 4 vCPUs (AMD EPYC).", "Together these used 5.2 vCPU-minutes."]}}